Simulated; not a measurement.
{"reaction": "[Pt(H₂O)₄]²⁺ + C₃H₃N₂⁻ ⇌ [Pt(C₃H₄N₂)(OH)(H₂O)₂]⁺ + H₂O", "what": "Binding of C₃H₃N₂⁻, to give Pt(II) with 1 × pyrazole, at a net charge of +1", "ligand": {"name": "pyrazole", "as_a_neutral_molecule": "C₃H₄N₂", "SMILES_without_its_movable_protons,_and_with_its_donors_numbered": "c1cc[n-:1][n:2]1"}, "about": "An equilibrium in water at 25 °C and infinite dilution, of the sort that decides what wet etches, cleans and polishes dissolve and keep in solution. A complex here has one central atom, and is given in its lowest form found, with whatever number of bound waters that has. Ions and ligands are crossed to fill series, so many of these species would really precipitate, polymerise or react further, or form too slowly to be seen, and none of that is considered.", "series": ["Binding of C₃H₃N₂⁻, to give M(II) with 1 × pyrazole, at a net charge of +1", "Binding of L, with a charge of −1, to give Pt(II) with 1 × L, at a net charge of +1", "Binding of C₃H₃N₂⁻, to give Pt(II) with n × pyrazole, at a net charge of +2 − n"], "method": {"solvent": "There are two models of the water, both inside a continuum. The fuller one gives each solute 12 explicit outer waters, beyond any that are bound to its centre. The other has no outer waters. The continuum has no hydrogen bonds, and hydrates small or highly charged ions too weakly, so without outer waters a reaction that neutralises charge is often too favourable by many powers of ten.", "structures": "The learned potential OrbMol-v2, with a cheap continuum and corrections from DFT, searched the number of bound waters, the donors, the protons' places, the shape and the conformation. The lowest forms were then relaxed in B3LYP-D4 by PySCF, in C-PCM water with SMD's radii, with def2-SVP on H to F, def2-TZVP on heavier atoms (less the main groups' f functions), and diffuse functions on N, chalcogens and halogens. They were ranked by their free energy in ωB97M-V, the main method, less 8 kJ/mol for each bound water, which is our estimate of its gain from outer waters. The lowest was given outer waters, as were any close second and any likely form with one or two more bound waters, which may last only among outer ones. The lowest of those was then taken, by that method and the potential's vibrations, or by DFT's own where those were in doubt. It's used in every method. The model with no outer waters uses the form from which that cluster was begun, which needn't be its own lowest. Except under its clusters, a species is described below as it is with no outer waters.", "outer_waters": "The learned potential searched about 250 arrangements of the outer waters on that form, and B3LYP-D4 relaxed the whole of the likeliest cluster in which the solute keeps its protons and ligands. Its vibrations are from one-sided differences of DFT's forces, less the potential's estimate of their anharmonic error. A solute X has the chemical potential of X(H₂O)₁₂, less that of (H₂O)₁₂ at a twelfth of the liquid's concentration. One minimum so stands for the liquid's many arrangements. Bound waters may come off as it relaxes, which leaves more than 12 outer ones, and those further ones are subtracted at water's own chemical potential. The solute's conformation isn't searched again among the waters, so it may keep an inner hydrogen bond that they would really open. A free ligand, or an ion with only water's ligands, usually has the mean of two or three independent searches. Any CCSD(T) value with outer waters is ωB97M-V's, plus what CCSD(T) changes in the reaction without them, in which each proton is for this counted as H₃O⁺ less H₂O. There is none if a species has another form among the waters.", "free_energies": "All methods share the terms for nuclear motion: a rigid rotor with B3LYP-D4's unscaled harmonic vibrations, from differences of its forces, with Grimme's free-rotor entropy for modes under about 100 cm⁻¹. Small imaginary wavenumbers, which waters' nearly free turns often give, count as real. The terms include the spin's multiplicity and the symmetry number, which for a complex and its clusters is that of its donors on the nearest ideal polyhedron, halved if it's chiral and its ligand isn't. A linear complex has the whole molecule's, if that is larger. Other forms, conformers and orbital degeneracy aren't counted. Solutes are at 1 mol/L, and water is the pure liquid.", "energies": "Final energies are single points by PySCF, in the def2-TZVPD basis with density fitting, in SMD's continuum of water at 25 °C, with SMD18's radii for Br and I and at least 2 Å for each metal. Elements past Kr have def2's scalar-relativistic core potentials, and there is no other relativity, no spin–orbit coupling and no counterpoise correction. The second continuum is C-PCM, with 1.2 times the van der Waals radii (1.32 Å for H, and at least 2.4 Å for metals) and no surface tensions. The values in a vacuum are on the same structures. There most ions with two or more negative charges don't bind their last electrons, which only the basis holds in. CCSD(T) is a composite estimate of its basis limit in a vacuum, with ωB97M-V's solvation energy added: Hartree–Fock in quadruple zeta, MP2's correlation extrapolated from triple and quadruple zeta (both by PySCF), and Psi4's DLPNO-CCSD(T) less its local MP2 in triple zeta, with its normal cut-offs, but for a tight one on pairs and looser ones on triples. The bases are jun-cc-pV(n+d)Z for H, B to F and Al to Cl, cc-pwCVnZ for the d block, and aug-cc-pwCVnZ less its highest diffuse shell for the heavier p block, with core potentials from Cu on. The d block's outer cores and the heavier p block's d shells are correlated, and other cores are frozen. On 14 small reactions of ours, the local approximation was 0.014 eV (0.6% of their mean size) from canonical CCSD(T) on average, and at most 0.04 eV (3%), and bound every complex a little too weakly.", "water": "With outer waters, a water molecule's chemical potential is the step from (H₂O)₁₂ to (H₂O)₁₃, by the means of about 16 searches of each. Without them, it's that of one molecule in the continuum, at 55.34 mol/L.", "properties": "Charges, spins and Wiberg's bond orders are of ωB97M-V's orbitals in SMD, in intrinsic atomic orbitals that are built on the free atoms' Hartree–Fock orbitals. The frontier levels are that calculation's too, where the lowest empty one is often a diffuse state, and the dipole is about the centre of mass.", "tests": "Of 464 species that were searched again with twice the starts, 13 came out over 14 kJ/mol lower with outer waters, which is 2.5 powers of ten in a constant, and 13 as much higher. The largest fall was 25 kJ/mol. Of 925 searches of outer waters on ions that had several, 1 ended over 25 kJ/mol above their middle one, or the lower of two. Such a stray is left out, but wouldn't be noticed in a complex with a ligand, which nearly always has only one. In 189 reactions with no outer waters, ωB97M-V/def2-QZVPPD was 2.9 kJ/mol from the main method on average (4.2% of their free energies' mean size). In 189 reactions with no outer waters, ωB97M-V by Psi4 was 0.9 kJ/mol from the main method on average (1.3% of their free energies' mean size).", "runs": "The runs below include those on rival forms, whose warnings needn't apply to the forms that are used."}, "results": [{"model": "with 12 outer waters", "equation": "[Pt(H₂O)₄]²⁺ + C₃H₃N₂⁻ ⇌ [Pt(C₃H₄N₂)(OH)(H₂O)₂]⁺ + H₂O", "known_error": "Against 553 binding constants that were measured, or follow from measured constants, ωB97M-V's values with 12 outer waters were 2.5 powers of ten off on average (50% of their mean size), with a mean error of +1.8. The other methods' average misses were: PBE0-D3(BJ) 3.3, r²SCAN-D4 2.9, CCSD(T) 2.5 (on 131). Between like-charged cases that differ only in the ion or the ligand, the 2741 changes were off by 67% of their measured mean size, and 92% of the 1754 of a power of ten or more had the right sign. Within one oxidation state, the 2708 changes were off by 67% of their measured mean size, and 92% of the 1736 of a power of ten or more had the right sign. The check of ωB97M-V, whose marks were 2 powers of ten, 50% and 85%, was missed. For the 270 with a ligand that we class, like this one, as binding by one donor, the mean error was +0.3, with a standard deviation of 1.9. For the 137 with this case's charges, the mean error was +1.3, with a standard deviation of 2.0. Too few have this ion or this ligand to give an error for those.", "scatter": "Independent searches of one solute's outer waters scatter by about 6 kJ/mol, which here is a standard deviation of about 1.3 in the value.", "log₁₀ K of binding": {"ωB97M-V": 20.5, "PBE0-D3(BJ)": 21.1, "r²SCAN-D4": 20.9, "CCSD(T)": 22.0}, "agreement": "The 4 methods agree in sign, and span 1.5, or 7% of ωB97M-V's value. They share the structures and the model of the water, whose errors aren't in that spread."}, {"model": "with no outer waters", "equation": "[Pt(H₂O)₄]²⁺ + C₃H₃N₂⁻ ⇌ [Pt(C₃H₄N₂)(OH)(H₂O)₂]⁺ + H₂O", "known_error": "Against 553 binding constants that were measured, or follow from measured constants, ωB97M-V's values with no outer waters were 9.3 powers of ten off on average (185% of their mean size), with a mean error of +9.3. The other methods' average misses were: PBE0-D3(BJ) 10.0, r²SCAN-D4 10.1, LC-ωPBE-D3(BJ) 10.4, CCSD(T) 9.1 (on 188). Between like-charged cases that differ only in the ion or the ligand, the 2741 changes were off by 121% of their measured mean size, and 93% of the 1754 of a power of ten or more had the right sign. Within one oxidation state, the 2708 changes were off by 120% of their measured mean size, and 93% of the 1736 of a power of ten or more had the right sign. The check of ωB97M-V, whose marks were 2 powers of ten, 50% and 85%, was missed. For the 270 with a ligand that we class, like this one, as binding by one donor, the mean error was +6.9, with a standard deviation of 5.1. For the 137 with this case's charges, the mean error was +7.7, with a standard deviation of 4.2. Too few have this ion or this ligand to give an error for those.", "log₁₀ K of binding": {"ωB97M-V": 33.5, "PBE0-D3(BJ)": 36.3, "r²SCAN-D4": 36.8, "LC-ωPBE-D3(BJ)": 35.9, "CCSD(T)": 35.0}, "agreement": "The 5 methods agree in sign, and span 3.3, or 10% of ωB97M-V's value. They share the structures and the model of the water, whose errors aren't in that spread.", "in_another_continuum": {"ωB97M-V in C-PCM": 40.7}}], "free_energy's_parts_kJ_per_mol": {"ωB97M-V energy in a vacuum": -1145.8, "ωB97M-V SMD solvation": 941.8, "B3LYP-D4 nuclear motion, with spin and symmetry": 12.6, "total with no outer waters": -191.3, "ωB97M-V change to the model with outer waters": 74.3, "total with 12 outer waters": -117.0}, "species": [{"species": "[Pt(H₂O)₄]²⁺", "spin": "singlet", "spins_tried": ["singlet"], "coordination_number": 4, "shape": "square planar", "bonds_to_the_centre": [{"donor": "H₂O", "B3LYP-D4_lengths_Å": [2.039, 2.04, 2.04, 2.041], "ωB97M-V_bond_orders": [0.38, 0.38, 0.38, 0.38]}], "ωB97M-V_charges_e": {"Pt": 0.98, "H₂O, on average": 0.25}, "most_positive_proton": {"on": "O", "ωB97M-V_charge_e": 0.46, "B3LYP-D4_bond_length_Å": 0.976}, "ωB97M-V_levels_eV": {"highest filled": -10.311, "lowest empty": 0.051}, "ωB97M-V_dipole_D": 0.65, "ωB97M-V_SMD_solvation_energy_kJ_per_mol": -997.2, "CCSD_T1_diagnostic": 0.0139, "B3LYP-D4_zero_point_energy_kJ_per_mol": 272.6, "B3LYP-D4_symmetric_stretch_of_the_bonds_to_the_centre_cm⁻¹": 499, "symmetry_number": 8, "searched": {"relaxations by the learned potential": 264, "constitutions ranked by DFT": 3, "forms that DFT began to relax": 5}, "its_clusters_with_outer_waters": [{"hydrogen_bonds_given_to_the_outer_waters": 8, "hydrogen_bonds_taken_from_them": 1, "ωB97M-V_charge_on_them_e": 0.76, "B3LYP-D4_bonds_to_the_centre_Å": {"H₂O": [2.037, 2.038, 2.044, 2.045]}, "ωB97M-V_chemical_potential_less_that_with_no_outer_waters_kJ_per_mol": -75.3}, {"hydrogen_bonds_given_to_the_outer_waters": 8, "hydrogen_bonds_taken_from_them": 2, "ωB97M-V_charge_on_them_e": 0.74, "B3LYP-D4_bonds_to_the_centre_Å": {"H₂O": [2.038, 2.041, 2.043, 2.046]}, "ωB97M-V_chemical_potential_less_that_with_no_outer_waters_kJ_per_mol": -69.6}, {"hydrogen_bonds_given_to_the_outer_waters": 8, "hydrogen_bonds_taken_from_them": 2, "ωB97M-V_charge_on_them_e": 0.74, "B3LYP-D4_bonds_to_the_centre_Å": {"H₂O": [2.037, 2.042, 2.043, 2.05]}, "ωB97M-V_chemical_potential_less_that_with_no_outer_waters_kJ_per_mol": -62.2}]}, {"species": "C₃H₃N₂⁻", "spin": "singlet", "ωB97M-V_most_negative_donor's_charge_e": -0.42, "ωB97M-V_levels_eV": {"highest filled": -8.296, "lowest empty": 1.529}, "ωB97M-V_dipole_D": 5.04, "ωB97M-V_SMD_solvation_energy_kJ_per_mol": -266.8, "CCSD_T1_diagnostic": 0.0121, "B3LYP-D4_zero_point_energy_kJ_per_mol": 150.2, "symmetry_number": 2, "searched": {"relaxations by the learned potential": 132, "constitutions ranked by DFT": 1, "forms that DFT began to relax": 1}, "its_clusters_with_outer_waters": [{"hydrogen_bonds_given_to_the_outer_waters": 0, "hydrogen_bonds_taken_from_them": 4, "ωB97M-V_charge_on_them_e": -0.35, "ωB97M-V_chemical_potential_less_that_with_no_outer_waters_kJ_per_mol": -16.6}, {"hydrogen_bonds_given_to_the_outer_waters": 0, "hydrogen_bonds_taken_from_them": 4, "ωB97M-V_charge_on_them_e": -0.35, "ωB97M-V_chemical_potential_less_that_with_no_outer_waters_kJ_per_mol": -19.3}, {"hydrogen_bonds_given_to_the_outer_waters": 0, "hydrogen_bonds_taken_from_them": 4, "ωB97M-V_charge_on_them_e": -0.35, "ωB97M-V_chemical_potential_less_that_with_no_outer_waters_kJ_per_mol": -20.1}]}, {"species": "[Pt(C₃H₄N₂)(OH)(H₂O)₂]⁺", "spin": "singlet", "spins_tried": ["singlet"], "coordination_number": 4, "shape": "square planar", "opposite_each_other": ["H₂O and OH", "H₂O and ring N of C₃H₄N₂"], "bonds_to_the_centre": [{"donor": "ring N of C₃H₄N₂", "B3LYP-D4_lengths_Å": [1.988], "ωB97M-V_bond_orders": [0.51]}, {"donor": "OH", "B3LYP-D4_lengths_Å": [1.987], "ωB97M-V_bond_orders": [0.56]}, {"donor": "H₂O", "B3LYP-D4_lengths_Å": [2.087, 2.108], "ωB97M-V_bond_orders": [0.29, 0.28]}], "ωB97M-V_charges_e": {"Pt": 0.86, "C₃H₄N₂": 0.29, "H₂O, on average": 0.2, "OH": -0.55}, "the_ligands'_movable_protons_are_on": {"ring N": 1}, "most_positive_proton": {"on": "O", "ωB97M-V_charge_e": 0.451, "B3LYP-D4_bond_length_Å": 0.975}, "ωB97M-V_levels_eV": {"highest filled": -9.295, "lowest empty": 0.539}, "ωB97M-V_dipole_D": 5.71, "ωB97M-V_SMD_solvation_energy_kJ_per_mol": -291.4, "CCSD_T1_diagnostic": 0.0159, "B3LYP-D4_zero_point_energy_kJ_per_mol": 362.8, "symmetry_number": 1, "searched": {"relaxations by the learned potential": 352, "constitutions ranked by DFT": 17, "forms that DFT began to relax": 9}, "B3LYP-D4_harmonic_wavenumbers_cm⁻¹": "45 90 104 119 134 164 179 203 225 245 288 296 419 435 570 612 621 630 652 728 770 776 788 890 922 934 950 964 1051 1077 1126 1217 1284 1404 1452 1522 1556 1591 1600 3268 3278 3286 3458 3702 3712 3765 3770 3782", "B3LYP-D4_atoms_Å": "Pt 0.000 0.000 0.000; C -0.879 -0.690 -3.945; C -1.199 -1.975 -3.517; C -0.970 -1.973 -2.132; N -0.539 -0.759 -1.756; N -0.489 0.005 -2.861; H -0.901 -0.225 -4.928; H -1.551 -2.804 -4.125; H -1.093 -2.767 -1.399; O 0.540 0.835 1.835; O -0.352 -1.839 0.970; O 0.358 1.721 -0.926; H -0.295 2.360 -0.598; H 1.413 0.527 2.140; H -0.411 -1.746 1.938; H 0.359 -2.485 0.811; H -0.178 0.976 -2.742; H 0.612 1.805 1.778", "its_clusters_with_outer_waters": [{"hydrogen_bonds_given_to_the_outer_waters": 5, "hydrogen_bonds_taken_from_them": 2, "ωB97M-V_charge_on_them_e": 0.25, "B3LYP-D4_bonds_to_the_centre_Å": {"ring N of C₃H₄N₂": [1.993], "OH": [2.007], "H₂O": [2.071, 2.087]}, "ωB97M-V_chemical_potential_less_that_with_no_outer_waters_kJ_per_mol": -22.4}], "the_first_cluster's_B3LYP-D4_atoms_Å": "Pt 0.000 0.000 0.000; C -0.878 -1.345 -3.779; C -0.493 -2.589 -3.287; C -0.137 -2.363 -1.947; N -0.300 -1.064 -1.658; N -0.747 -0.461 -2.772; H -1.232 -1.029 -4.758; H -0.472 -3.533 -3.824; H 0.222 -3.053 -1.188; O 0.281 1.083 1.742; O 0.626 -1.690 1.053; O -0.526 1.614 -1.071; H -1.167 2.140 -0.552; H 1.063 0.685 2.232; H -0.060 -1.934 1.756; H 1.396 -1.392 1.602; H -0.927 0.548 -2.713; H 0.423 2.078 1.639; O -2.098 3.342 0.625; H -1.223 3.604 0.998; H -2.448 4.139 0.200; O 1.006 -1.436 4.982; H 0.432 -0.741 5.399; H 1.361 -1.964 5.712; O -0.757 0.455 5.831; H -1.231 0.541 4.965; H -0.377 1.330 6.002; O 1.620 3.139 -1.018; H 1.687 3.705 -1.801; H 0.790 2.575 -1.140; O 1.795 5.142 3.332; H 1.593 4.825 4.227; H 2.762 5.091 3.271; O 3.319 1.046 -0.423; H 2.813 1.860 -0.661; H 2.621 0.370 -0.350; O 0.510 3.661 1.414; H 1.024 3.706 0.574; H 0.994 4.190 2.093; O -3.833 2.078 2.346; H -3.247 2.560 1.712; H -4.484 1.622 1.791; O -0.974 -2.176 3.083; H -0.291 -2.093 3.785; H -1.476 -1.331 3.157; O 4.501 0.905 2.059; H 4.595 1.791 2.441; H 4.111 1.051 1.160; O -1.885 0.432 3.353; H -1.144 0.730 2.779; H -2.662 0.960 3.046; O 2.202 -0.358 2.777; H 2.013 -0.695 3.683; H 3.104 0.040 2.723"}], "run_times": ["a search by a learned potential (OrbMol-v2, with a cheap continuum), with single points by B3LYP-D4 in C-PCM water in PySCF, 3 runs (3 to 13 atoms): 18 to 70 s each on 8 vCPUs (AMD EPYC, Intel Xeon).", "relaxation of the likeliest forms by B3LYP-D4 in C-PCM water, in PySCF, 3 runs (3 to 13 atoms): 17 to 214 s each on 4 vCPUs (AMD EPYC).", "a search by a learned potential (OrbMol-v2, with a cheap continuum), with single points and forces by B3LYP-D4 in C-PCM water in PySCF, 3 runs (13 to 21 atoms): 95 to 365 s each on 8 vCPUs (AMD EPYC).", "vibrations by B3LYP-D4 in C-PCM water, in PySCF, 4 runs (3 to 13 atoms): 5 to 333 s each on 4 vCPUs (AMD EPYC, Intel Xeon).", "def2-TZVPD single points in PySCF, in four functionals in SMD water, and in ωB97M-V also in C-PCM and a vacuum, 8 runs (3 to 18 atoms): 11 to 431 s each on 4 vCPUs (AMD EPYC, Intel Xeon).", "relaxation of the likeliest forms by B3LYP-D4 in C-PCM water, in PySCF, 2 runs (13 to 18 atoms): 69 to 566 s each on 8 vCPUs (AMD EPYC).", "a search of outer waters by a learned potential (OrbMol-v2, with a cheap continuum), 7 runs (44 to 54 atoms): 425 to 992 s each on 32 vCPUs (AMD EPYC, Intel Xeon).", "relaxation with outer waters by B3LYP-D4 in C-PCM water, in PySCF, 7 runs (44 to 54 atoms): 412 to 1,220 s each on 16 vCPUs (AMD EPYC, Intel Xeon).", "vibrations with outer waters by B3LYP-D4 in C-PCM water, in PySCF, 11 runs (44 to 54 atoms): 1,120 to 1,782 s each on 32 vCPUs (AMD EPYC, Intel Xeon).", "def2-TZVPD single points in PySCF, in three functionals in SMD water, 7 runs (44 to 54 atoms): 518 to 1,429 s each on 16 vCPUs (AMD EPYC, Intel Xeon).", "vibrations by B3LYP-D4 in C-PCM water, in PySCF (18 atoms): 537 s on 16 vCPUs (AMD EPYC)."]}